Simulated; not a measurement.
{"formula": "MgPd3", "space_group": "Pmmn", "property": "optical response and colour of a metal", "method": {"name": "r²SCAN", "program": "dft", "known_error": "In our tests on 21 metals, its reflectance near 633 nm missed the measured one by 4 percentage points in the median, but by 19 to 28 in copper, TiN and AuAl₂, and in an earlier test by 38 in VN."}, "notes": ["The spectrum is that of independent particles, without local fields or spin–orbit coupling. The free electrons' damping isn't calculated, but taken as 0.1 eV. The transitions between bands are smeared by 0.1 eV, and their lifetimes, which would smooth peaks and dips, are left out.", "A reflectance is a flat surface's at normal incidence, and the colour is that of its mirror reflection in daylight. They and ε are means over polarisations. The film is free-standing and has that mean ε, and the sunlight is AM1.5G. The sphere is far smaller than the wavelength, and a value for a range is a mean over photon energy.", "The lowest plasmon is taken as the first energy at which ε₁ rises through zero with an ε₂ under 2, or under 5 if that zero is sharp. The strongest peak of energy loss can lie far higher."], "caution": "The crystal's structure or ground state is in some doubt; see the notes after the results.", "structure": {"origin_choice": 2, "cell": {"a": 4.535, "b": 5.65, "c": 4.768}, "sites": [["Mg", "2a", 0.25, 0.25, 0.169], ["Pd", "2b", 0.25, 0.75, 0.1757], ["Pd", "4e", 0.25, 0.0012, 0.6725]], "relaxed_in": "r²SCAN", "starting_structure": "a calculated one from the Open Quantum Materials Database"}, "values": {"unscreened_plasma_energy_of_free_electrons_eV": 3.64, "least_unscreened_plasma_energy_over_polarisations_eV": 2.8, "polarisation_of_plasmon_and_onset": "along b", "lowest_plasmon_eV": 7.08, "interband_onset_eV": null, "reflectance_percent": {"450 nm": 54, "550 nm": 58, "633 nm": 58, "650 nm": 58}, "permittivity_at_633_nm": {"ε1": -4.2, "ε2": 20}, "interband_ε2": {"0.5 eV": 75, "0.75 eV": 50, "1 eV": 34, "1.25 eV": 27, "1.5 eV": 25, "2 eV": 20, "3 eV": 11, "5 eV": 5.4}, "plasmonic_quality_−ε1/ε2_at_633_nm": 0.21, "colour_CIELAB": {"L*": 80, "a*": -1, "b*": 3, "C*": 3}, "sunlight_absorbed_by_an_opaque_piece_percent": 39, "daylight_through_a_10_nm_film_percent": 25, "width_of_hyperbolic_range_eV": 0.0, "absorption_of_a_small_sphere_in_water_um2_per_um3": {"400 to 700 nm": 18, "700 to 1350 nm": 5.3}, "mean_interband_ε2_from_800_to_2500_nm": 40}, "ground_state": {"method": "r²SCAN", "program": "dft", "energy_above_hull_meV_per_atom": 14, "magnetic_order": "none"}, "notes_on_the_results": {"notes": ["The free electrons' plasma energy is 3.64 eV (3.9 along a, 4.1 along b and 2.8 along c). The plasmon is given for light polarised along b, where the crystal conducts best. With the transitions between bands, the lowest plasmon lies at 7.08 eV, where that polarisation's ε₁ rises through zero and ε₂, with the free electrons' part, is 1.8. By axis, the lowest plasmons are: 6.96 eV along a, 7.08 eV along b and 7.10 eV (a zero at 1.23 eV is too damped) along c.", "For light polarised along b, the ε₂ of the transitions between bands is already over 1 at 0.3 eV, the lowest energy that is looked at, so no onset is given. A clear window, in which it stays under 1 just above the plasmon, is looked for only where the plasmon lies under 5 eV.", "The absorption of a small sphere of it in water has no strong, clear peak between 0.5 and 5 eV, but rises to 98 μm² per μm³ by 5 eV. The sphere's plasmon needs ε₁ near −3.5 and a small ε₂.", "From 1.24 eV to 1.58 eV, ε₁ is negative for one polarisation and positive for another, and that is the widest of several such stretches. But to count as hyperbolic it has to be larger in size than ε₂ in both, and no such range is 0.05 eV wide. Within that stretch it comes nearest at 1.40 eV, where ε is −9.4 + 25i along a, −8.3 + 24i along b and 4.0 + 27i along c.", "The remaining notes are on the crystal's structure and ground state.", "The crystal lies 14 meV per atom above another structure of this formula, one from the Materials Project in space group I4/mmm."]}, "run_times": {"this_property": ["r²SCAN single point with independent-particle optics (8 atoms, 490 k-points, 245-point k-mesh for the optics, 134 bands, k·p interpolation between the k-points): 2.6 min on 4 vCPUs (Intel Xeon)."]}}